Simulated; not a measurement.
{"film": "Ru", "face": "Ru(0001)", "precursor": "RuOF4", "co_reactants": ["chd"], "abbreviations": {"chd": "1,3-cyclohexadiene, C6H8", "C6H6": "benzene, C6H6"}, "about": "A calculated cycle of thermal atomic layer deposition (ALD), in growth on one face of the film itself, so it says nothing of nucleation on another material. Its values are calculated, and use a measurement only where they say so. The precursor and the process may never have been tried, and volatility wasn't calculated. * marks an adsorbed species, (g) a gas and (s) a solid. Formulas show which atoms are joined, and no multiple bonds.", "caveat": "In rev-vdW-DF2's tests of this slab with Cl, CO and an adatom, a finer k-mesh than the energies' moved an energy of adsorption by up to 0.01 eV (0.5%), a wider cell (where the site was the same) by 0.01 eV (0.6%), and more held layers by 0.07 eV (3.3%), where the percentages are of those energies' mean size.", "series": ["Thermal ALD on Ru(0001) with chd, in which the metal's precursor changes", "Thermal ALD on Ru(0001) from RuOF4, in which the co-reactant changes", "Thermal ALD from RuOF4 and chd, in which the film or its face changes"], "conditions": "RuOF4 at 10 Pa for 2 s, then chd at 100 Pa for 10 s, each followed by 5 s in vacuum.", "method": {"slab": "The slab was cut from the crystal at rev-vdW-DF2's lattice (a = 2.711, c = 4.276 Å), and is 6.4 Å thick, with its lowest 50% of atoms held.", "dft": "Plane-wave PAW DFT in our DFT code. Each adsorbed fragment and each step was calculated alone on a slab about 11 to 14 Å wide. Learned potentials proposed poses and paths, and rev-vdW-DF2 gave the structures and the adsorbates' harmonic vibrations. r²SCAN+rVV10, optB88-vdW and RPBE are single points on those. optB88-vdW is close kin to rev-vdW-DF2, so their agreement shows little. RPBE has no dispersion, and can leave a molecule unbound on those structures, which acts as a false barrier to its landing, so its kinetics means little for bulky precursors.", "network": "The steps were listed by rule: the loss of each ligand, the scissions of small fragments, chosen transfers of H and of ligands, and the ways to volatile products. A step outside that list may be faster. A metal complex or silane that any of our cycles doses is taken only in the pose in which it lands, even where a step makes it on the face. Some have a form that is lower by 0.2 to about 2 eV, so such a step can be far too slow. A larger ligand breaks down only by the one or two routes that a rough search with the learned potential PET-MAD found easiest, and takes H in one order. That choice matters: for one Ru precursor, adding other cycles' carbon fragments cut the growth 7 to 600 times, and the precursor's own deposition thousands of times.", "rates": "Harmonic transition-state theory, on the adsorbates' own modes less a saddle's lowest, with those under 50 cm⁻¹ raised to that, and ideal gases with their full entropy. There's no tunnelling, and equivalent paths count once. Diffusion and a molecule's landing in its adsorbed state are assumed to have no barrier. An atom joins or leaves a solid, with no barrier, as a bare adatom. On a flat face a lone one usually lies well above the solid, so the last ligand may leave more easily at a real step or island. A metal atom can also do so with one of the face's O, as at a kink, and in a further run with one halogen. Either can give etching, which may or may not be real. Where DFT's layers of a compound film's own elements, or of Al or Zn, gather into islands, atoms also pass straight between those and the solids, which can speed etching as well as growth, though a step's values are a lone adatom's. Other atoms first have to leave theirs.", "simulation": "Our own mean-field rate equations, with 15 sites a nm² and nothing fitted to measurements, ran from the clean face for up to 100 cycles. Residues can go on building up for thousands, so even a growth that isn't marked as still changing may later fall, or stop. By-products never return, one with a metal, Si or B but no C or H leaves no faster than its vapour pressure in that functional allows (where it isn't also a reactant, and the calculated solids and 100 Pa of O2 can make it up; RPBE's is often many powers of ten above the others', and can give false etching), and the face keeps its structure. In a cycle, residues stay on top and block the face, and a solid that their chemical potentials favour is only noted. The precursor was also run by itself, on the steps that all its cycles on this face share, and once more with its metal's carbides, nitrides, oxides and phosphides free to grow and one atomic layer of the film within reach. Any carbon of its own can also become graphite, with no barrier, in a third such run, and in no other. In those three its own O, and its N except on a nitride, are crowded as its other fragments are. No other solid has a surface of its own, so the model can miss the growth of an oxide that ends a real window. The cycles ended sooner only where they repeated exactly, or were very slow to integrate. Any others are marked as still changing if their deposit varied by over 5% plus 0.005 atoms a nm² in the last 30, unless they swing. A swing's mean can depend on the time steps. Bare foreign adatoms that are under 1e-20 a site name no solid, unless the face also holds islands of them, or bare carbon chains. A gas whose solids weren't calculated is assumed to have another halide's vapour pressure: RuF3 takes RhF3's, RuF4 takes RhF4's, RuOF3 takes MoOF3's, RuOF2 takes MoOF2's and RuOF takes MoOF's. In rev-vdW-DF2 at 300 °C, 37 pairs of one metal's like chlorides, bromides and iodides, of which at least one was under 100 Pa, differed by a mean 0.8 powers of ten (6% of the free energy of vaporisation), and Mo's and Rh's fluorides by up to 4.", "crowding": "A fragment's binding weakens as in DFT's layers of it, or of one with the same two or more atoms other than H, and steeply beyond the densest, which a small cell can make too sharp for a large ligand. Any other, and NH3, is raised by the layer's spreading pressure times its van der Waals footprint, and if it's volatile by at most its binding. Any attraction in DFT's layers is left out, unless single atoms gather into islands. A gas with a calculated vapour pressure counts as volatile above 1e-4 Pa, a sharp switch that can itself start or stop the growth. Only this cycle's own layers lend their curves, so another cycle on this face may crowd the same fragment differently. A molecule that may lie on top of the layer takes almost no room, so one that evaporates slowly can pile up past a layer. A metal complex's saddle is raised as its reactants are, and any other by the mean of its two sides. There are no hydrogen bonds between unlike species, so NH3 and H2O are hindered too much. In 5678 of our rev-vdW-DF2 calculations of a fragment or a saddle in a layer of another, made after this rule was chosen, the mean rise was 0.52 eV, and 0.80 eV by this rule, whose mean error was 0.50 eV (77% of the rises' mean size). 40% of those layers were of O, CO, Cl or F, and 75% on pure metals. A full layer can jam, since a step's products need their whole size in it, which can give a false lack of growth. Growth can be very sensitive to those sizes: making one residue 7% smaller cut one cycle's a hundredfold, and giving fragments that differ only in H their own sizes, in place of one, moved some onsets by over 200 K, in several functionals alike. The model also assumes that H crowds only H, that bare metal atoms crowd only each other, that a co-reactant's own O, N, halogen, Si, B, Al or Zn species crowd only each other (but for O beside a halide or oxide precursor), and that all the rest crowd each other. In DFT's layers those groups do crowd each other. The assumption stands in for a real layer's defects and for reactions on top of it, so the groups' amounts can add up to more than a real face holds. One further run has a single group. Where a layer was calculated in two cells, and its lone fragment binds more strongly in the wider one than in the narrower, that gain is left out, as is any smaller repulsion."}, "checks_against_measurements": ["This model missed our pass mark against published processes (70% of each outcome right, and temperatures within 50 K, better than guessing their median and 75% in order). So did an earlier version, whose cases guided its changes. It ran at its own doses, on flat faces, and is fitted to no case, but wasn't built blind to any. Growth counted, self-limited or not, at any temperature that the paper tried, unless one foreign solid stayed favoured. The figures are rev-vdW-DF2's. Its new cases are too few for a pass. Of 6 processes that grew the metal, it grew it in 3, but all of those are just old cases with one more dose. In 6 that grew an oxide or a nitride, it grew no metal, but nothing else either. For 7 precursors, its temperatures of decomposition were a mean 219 K from the published ones (42% of the absolute temperature; +162 K with its sign), or 120 K (23%; +40 K) if their carbon can become graphite, against 85 K for guessing their median. Many of the published ones are only upper bounds, and one is disputed. On the old cases, which are no test of the changes, it grew the metal in 19 of the 24 that did (RPBE in 4, and rev-vdW-DF2 in 2 if every adsorbate crowds every other), and wrongly in 3 of the 11 that didn't. It was off by 78 K (16%; +58 K) in 18 lowest reported temperatures of growth, against 47 K for guessing, and by 267 K (50%; +255 K) in 8 of decomposition, or 126 K (24%; +37 K) with graphite, against 86 K. Temperatures outside 50 to 650 °C count as those ends, and without graphite 9 of the 15 precursors didn't decompose below 650 °C. Most of the processes that grew the metal burn the ligands of Ru, Rh or Ir, and none confirms the model's growth from a chloride, or of a silicide or an aluminide.", "Against the tabulated enthalpies of 26 whole reactions of 12 precursors (halides, carbonyls and RuO₄), for each molecule of precursor, the mean absolute error was 1.57 eV (47% of the mean size) in rev-vdW-DF2, 1.59 (47%) in r²SCAN+rVV10, 1.94 (57%) in optB88-vdW and 1.76 (52%) in RPBE. Every one was too far uphill in every method, so the methods' spread doesn't show this error. VASP repeated three of them in all but RPBE, and was a further 0.05 to 0.36 eV uphill (2% to 13% of the error). In rev-vdW-DF2, 93 differences between them of over 0.3 eV (5.1 on average) were 15% off, and 95% had the right sign. So rev-vdW-DF2 missed our pass mark (0.5 eV and 15%). For 3 that burn two precursors' ligands, the mean absolute error was 5.53 eV (8.9% of the mean size) in rev-vdW-DF2, 4.46 (7.1%) in r²SCAN+rVV10, 5.67 (9.1%) in optB88-vdW and 4.88 (7.8%) in RPBE. So rev-vdW-DF2 missed our pass mark (the same).", "Against 15 barriers of small molecules on Ru, Rh, Ir and NiAl, derived from measurements (three are those of functionals that match molecular beams, one of them RPBE), the mean absolute error was 0.41 eV (46% of the mean size) in rev-vdW-DF2, 0.50 (55%) in r²SCAN+rVV10, 0.35 (39%) in optB88-vdW and 0.16 (18%) in RPBE. On average rev-vdW-DF2 put the 7 from the gas 0.56 eV (77%) too low, the 5 splittings on the surface 0.29 eV (31%) too low and the 3 recombinations 0.28 eV (22%) too high. In rev-vdW-DF2, 29 differences between them of over 0.2 eV (0.87 on average) were 58% off, and 86% had the right sign. So rev-vdW-DF2 missed our pass mark (0.2 eV and 25%, with differences under 50% off and 85% right in sign). RPBE met it. Trends between faces are barely tested. No measured case had a halogen, a precursor or a large ligand, or was on Mo or a silicide.", "Against 9 binding energies of H, O and small molecules on Ru, Rh and Ir, derived from measurements, the mean absolute error was 0.33 eV (29% of the mean size) in rev-vdW-DF2, 0.49 (43%) in r²SCAN+rVV10, 0.33 (29%) in optB88-vdW and 0.29 (25%) in RPBE. In rev-vdW-DF2, all of them were too strong. RPBE's error is mostly that of NH₃ and two alkanes, which it binds too weakly or not at all. In rev-vdW-DF2, 7 differences between them of over 0.2 eV (0.61 on average) were 25% off, and 100% had the right sign. So rev-vdW-DF2 missed our pass mark (0.2 eV and 25%, with differences under 50% off and 85% right in sign). Trends between faces are barely tested. No measured case had a halogen, a precursor or a large ligand, or was on Mo or a compound."], "this_network": {"fragments": 107, "steps": {"with a saddle": 170, "with no saddle on their lowest proposed path": 3, "dropped, since a fragment of theirs falls apart by itself": 1, "left out for want of a value": 1}, "layers": 11, "left_out": ["RuOF4* + H* → RuOF3* + HF*"]}, "how_steps_are_given": "Each functional's list is the reaction energy and the barrier (electronic, in eV), and log10 of the rate constant per second at 200, 300 and 400 °C. All are for the bare face, and count from reactants that lie apart, so crowding changes them. A rate is the constant times each reactant's coverage, and a landing's is for one site at its dose's pressure. The bonds and the prefactor are rev-vdW-DF2's, and the prefactor goes with the electronic barrier at 300 °C. The lists of fastest steps rank only scissions, chosen transfers and desorption, and not additions or most other reverse steps, which may be faster.", "cycle": {"simulation": "rev-vdW-DF2's at 600 °C", "outcome": "self-limited growth", "its last cycle's balance for each Ru atom, to two figures, without traces but with side reactions, which an endless supply of gas can make huge": "87 RuOF4(g) + 16000 chd(g) → Ru(s) + 44 RuF4(g) + 42 RuOF3(g) + 0.06 RuF3(g) + 0.19 RuOF2(g) + 16000 C6H6(g) + 0.18 CF4(g) + 14 CF2O(g) + 0.068 CO2(g) + 3 C2H2(g) + 13 CO(g) + 16000 H2(g) + 8.4 O2(g) + 0.86 H2O(g) + 17 HF(g) + 0.31 F(g)", "doubt": "For its gases to leave at 600 °C, the model's crowding has to weaken their binding: RuOF3's by at least 1.1 eV and F's by at least 1.6 eV. On a real face they may stay, or react in another way.", "route": "One closed route along that cycle's net flows, for one unit of Ru. Others run beside it, so its net reaction needn't be the balance.", "net": {"reaction": "RuOF4(g) + 1/2 chd(g) → Ru(s) + 1/3 C6H6(g) + CF2O(g) + 2 HF(g)", "electronic energy, and free energy at 200, 300 and 400 °C with each gas at 1 bar, in eV": {"rev-vdW-DF2": [-3.12, -4.36, -4.61, -4.85], "r²SCAN+rVV10": [-3.15, -4.39, -4.64, -4.88], "optB88-vdW": [-2.84, -4.09, -4.33, -4.58], "RPBE": [-2.89, -4.14, -4.38, -4.63]}, "agreement": "The functionals agree on the sign at 300 °C, where they differ by up to 0.31 eV, or 7% of its mean size.", "by_other_methods": {"about": "Enthalpy at 298 K, partly from measurement. The gases and the solid's free atoms are in each method, in Gaussians, with rev-vdW-DF2's vibrations. The atoms condense by their elements' measured enthalpies of sublimation (CRC Handbook, 2000), and a compound forms from its elements in rev-vdW-DF2. It has no spin–orbit coupling, whose lowering of a heavy atom would put deposition further downhill. No rate or simulation uses it. Against the tabulated enthalpies of 12 reductions of gaseous halides and oxides by H₂, the mean absolute error was 0.46 eV (20% of the mean size) in ωB97M-V, 0.55 (23%) in ωB97M(2) and 0.35 (15%) in CCSD(T). So ωB97M-V missed our pass mark (0.5 eV and 15%). On the 26 reactions by which the slabs' methods were checked, the mean absolute error was 0.72 eV (21% of the mean size) in ωB97M-V, 0.85 (25%) in ωB97M(2) and 0.32 (9.4%) in CCSD(T). On the 3 that burn ligands, the mean absolute error was 1.68 eV (2.7% of the mean size) in ωB97M-V, 1.68 (2.7%) in ωB97M(2) and 0.32 (2.1%) in CCSD(T) (on the 1 that gave a value). No scored case had Rh or Ir.", "enthalpy_at_25_°C_eV": {"CCSD(T)": -4.82, "ωB97M-V": -5.07, "ωB97M(2)": -4.15}}}, "doses": [{"dose": "RuOF4", "sum": "RuOF4(g) + C* → Ru(s) + CF2O(g) + 2 F*", "steps": [{"step": "RuOF4(g) → RuOF4*", "rev-vdW-DF2": [-4.61, 0.0, 3.8, 3.7, 3.7], "r²SCAN+rVV10": [-5.4, 0.0, 3.8, 3.7, 3.7], "optB88-vdW": [-4.69, 0.0, 3.8, 3.7, 3.7], "RPBE": [-2.98, 0.0, 3.8, 3.7, 3.7]}, {"step": "RuOF4* → RuOF3* + F*", "rev-vdW-DF2": [-0.41, 0.25, 10.8, 11.2, 11.5], "r²SCAN+rVV10": [-0.43, 0.31, 10.1, 10.7, 11.1], "optB88-vdW": [-0.43, 0.24, 10.8, 11.3, 11.6], "RPBE": [-0.56, 0.14, 11.9, 12.2, 12.4], "bonds_at_the_saddle": "Ru–F 2.35 Å", "log10_prefactor": 13.4}, {"step": "RuOF3* → RuOF2* + F*", "rev-vdW-DF2": [-0.27, 0.34, 9.0, 9.6, 10.0], "r²SCAN+rVV10": [-0.17, 0.49, 7.4, 8.3, 8.9], "optB88-vdW": [-0.21, 0.37, 8.7, 9.4, 9.8], "RPBE": [-0.17, 0.45, 7.8, 8.6, 9.2], "bonds_at_the_saddle": "Ru–F 2.12 Å", "log10_prefactor": 12.6}, {"step": "RuOF2* → RuOF* + F*", "rev-vdW-DF2": [-0.18, 0.21, 10.9, 11.3, 11.6], "r²SCAN+rVV10": [-0.16, 0.29, 10.1, 10.6, 11.0], "optB88-vdW": [-0.19, 0.21, 11.0, 11.4, 11.6], "RPBE": [-0.27, 0.13, 11.8, 12.0, 12.2], "bonds_at_the_saddle": "Ru–F 2.99 Å", "log10_prefactor": 13.2}, {"step": "RuOF* → RuO* + F*", "rev-vdW-DF2": [0.42, 0.83, 4.0, 5.5, 6.6], "r²SCAN+rVV10": [0.41, 0.77, 4.6, 6.0, 7.0], "optB88-vdW": [0.41, 0.82, 4.1, 5.6, 6.7], "RPBE": [0.38, 0.98, 2.4, 4.2, 5.5], "bonds_at_the_saddle": "Ru–F 3.05 Å", "log10_prefactor": 12.8}, {"step": "RuO* → Ru(s) + O*, as at a kink, with no saddle by assumption", "reaction_energy_eV": {"rev-vdW-DF2": -1.85, "r²SCAN+rVV10": -2.03, "optB88-vdW": -1.77, "RPBE": -1.39}}, {"step": "C* + F* → CF*", "rev-vdW-DF2": [0.33, 1.3, -1.1, 1.3, 3.0], "r²SCAN+rVV10": [0.53, 1.49, -3.1, -0.3, 1.6], "optB88-vdW": [0.36, 1.32, -1.3, 1.2, 2.9], "RPBE": [0.17, 1.22, -0.2, 2.1, 3.7], "bonds_at_the_saddle": "C–F 1.80 Å", "log10_prefactor": 12.8}, {"step": "CF* + F* → CF2*", "rev-vdW-DF2": [1.3, 1.38, -2.1, 0.4, 2.3], "r²SCAN+rVV10": [1.41, 1.51, -3.5, -0.7, 1.3], "optB88-vdW": [1.3, 1.38, -2.1, 0.5, 2.3], "RPBE": [1.23, 1.34, -1.7, 0.8, 2.6], "bonds_at_the_saddle": "F–C 1.75 Å", "log10_prefactor": 12.6}, {"step": "CF2* + O* → CF2O*", "rev-vdW-DF2": [0.56, 1.29, -0.7, 1.7, 3.4], "r²SCAN+rVV10": [0.62, 1.42, -2.1, 0.6, 2.5], "optB88-vdW": [0.55, 1.27, -0.4, 1.9, 3.6], "RPBE": [0.44, 1.17, 0.6, 2.8, 4.4], "bonds_at_the_saddle": "O–C 2.00 Å", "log10_prefactor": 13.1}, {"step": "CF2O* → CF2O(g)", "rev-vdW-DF2": [0.88, 0.88, 8.1, 9.6, 10.7], "r²SCAN+rVV10": [1.12, 1.12, 5.5, 7.5, 8.9], "optB88-vdW": [0.91, 0.91, 7.7, 9.3, 10.4], "RPBE": [-0.01, 0.0, 13.0, 13.1, 13.1], "log10_prefactor": 17.3}]}, {"dose": "chd", "sum": "1/2 chd(g) + 2 F* → 1/3 C6H6(g) + 2 HF(g) + C*", "steps": [{"step": "chd(g) → chd*", "times": "1/2", "rev-vdW-DF2": [-2.48, 0.0, 5.0, 4.9, 4.9], "r²SCAN+rVV10": [-2.89, 0.0, 5.0, 4.9, 4.9], "optB88-vdW": [-2.29, 0.0, 5.0, 4.9, 4.9], "RPBE": [-0.72, 0.0, 5.0, 4.9, 4.9]}, {"step": "chd* → cyclo[CH2CHCHCHCHCH]* + H*", "times": "1/2", "rev-vdW-DF2": [-0.78, 0.02, 13.0, 13.1, 13.1], "r²SCAN+rVV10": [-0.83, 0.02, 13.0, 13.1, 13.1], "optB88-vdW": [-0.72, 0.09, 13.0, 13.1, 13.1], "RPBE": [-0.64, 0.1, 12.9, 12.9, 13.0], "bonds_at_the_saddle": "C–H 1.39 Å", "log10_prefactor": 13.2}, {"step": "cyclo[CH2CHCHCHCHCH]* → C6H6* + H*", "times": "1/2", "rev-vdW-DF2": [-0.62, 0.47, 9.4, 10.1, 10.6], "r²SCAN+rVV10": [-0.7, 0.51, 9.0, 9.8, 10.3], "optB88-vdW": [-0.53, 0.53, 8.7, 9.5, 10.1], "RPBE": [-0.48, 0.55, 8.5, 9.4, 10.0], "bonds_at_the_saddle": "C–H 1.60 Å", "log10_prefactor": 14.2}, {"step": "C6H6* → cyclo[CCHCHCHCHCH]* + H*", "times": "1/6", "rev-vdW-DF2": [0.28, 0.84, 5.3, 6.6, 7.6], "r²SCAN+rVV10": [0.26, 0.86, 5.0, 6.4, 7.4], "optB88-vdW": [0.35, 0.9, 4.6, 6.1, 7.1], "RPBE": [0.34, 0.89, 4.7, 6.2, 7.2], "bonds_at_the_saddle": "C–H 1.66 Å", "log10_prefactor": 14.0}, {"step": "C6H6* → C6H6(g)", "times": "1/3", "rev-vdW-DF2": [2.45, 2.45, -9.6, -5.1, -1.9], "r²SCAN+rVV10": [2.83, 2.83, -13.7, -8.5, -4.8], "optB88-vdW": [2.2, 2.2, -7.0, -2.9, -0.1], "RPBE": [0.64, 0.64, 9.6, 10.8, 11.6], "log10_prefactor": 16.4}, {"step": "cyclo[CCHCHCHCHCH]* → cyclo[CCCHCHCHCH]* + H*", "times": "1/6", "rev-vdW-DF2": [0.42, 1.08, 3.1, 5.0, 6.4], "r²SCAN+rVV10": [0.5, 1.18, 2.1, 4.2, 5.7], "optB88-vdW": [0.29, 0.96, 4.4, 6.1, 7.3], "RPBE": [-0.09, 0.61, 8.2, 9.2, 9.9], "bonds_at_the_saddle": "C–H 1.49 Å", "log10_prefactor": 14.6}, {"step": "cyclo[CCCHCHCHCH]* → CCHCHCHCHC*", "times": "1/6", "rev-vdW-DF2": [-0.94, 0.79, 5.3, 6.7, 7.7], "r²SCAN+rVV10": [-1.18, 0.81, 5.1, 6.5, 7.5], "optB88-vdW": [-0.72, 0.84, 4.8, 6.3, 7.3], "RPBE": [-0.4, 0.83, 4.9, 6.4, 7.4], "bonds_at_the_saddle": "C–C 2.00 Å", "log10_prefactor": 13.6}, {"step": "CCHCHCHCHC* → CCHCHCCHC* + H*", "times": "1/6", "rev-vdW-DF2": [-0.29, 0.53, 9.2, 9.9, 10.4], "r²SCAN+rVV10": [-0.29, 0.5, 9.5, 10.2, 10.7], "optB88-vdW": [-0.17, 0.61, 8.3, 9.2, 9.8], "RPBE": [-0.18, 0.64, 8.0, 8.9, 9.6], "bonds_at_the_saddle": "C–H 1.56 Å", "log10_prefactor": 14.5}, {"step": "CCHCHCCHC* → CCHCHC* + CHC*", "times": "1/6", "rev-vdW-DF2": [-0.03, 1.11, 2.3, 4.3, 5.7], "r²SCAN+rVV10": [-0.11, 1.12, 2.2, 4.2, 5.6], "optB88-vdW": [0.01, 1.16, 1.7, 3.8, 5.3], "RPBE": [-0.05, 1.13, 2.1, 4.1, 5.6], "bonds_at_the_saddle": "C–C 1.89 Å", "log10_prefactor": 14.0}, {"step": "CCHCHC* → CHCHC* + C*", "times": "1/6", "rev-vdW-DF2": [0.28, 1.3, -0.4, 1.9, 3.6], "r²SCAN+rVV10": [0.14, 1.3, -0.4, 2.0, 3.6], "optB88-vdW": [0.3, 1.33, -0.7, 1.7, 3.4], "RPBE": [0.34, 1.35, -1.0, 1.5, 3.2], "bonds_at_the_saddle": "C–C 2.00 Å", "log10_prefactor": 13.4}, {"step": "CHCHC* → CCHC* + H*", "times": "1/6", "rev-vdW-DF2": [0.09, 0.65, 7.6, 8.6, 9.3], "r²SCAN+rVV10": [0.06, 0.66, 7.5, 8.5, 9.2], "optB88-vdW": [0.17, 0.73, 6.7, 7.9, 8.7], "RPBE": [0.14, 0.7, 7.0, 8.1, 8.9], "bonds_at_the_saddle": "C–H 1.67 Å", "log10_prefactor": 14.3}, {"step": "CCHC* → CHC* + C*", "times": "1/6", "rev-vdW-DF2": [-0.33, 0.91, 4.3, 5.9, 7.1], "r²SCAN+rVV10": [-0.47, 0.86, 4.7, 6.3, 7.4], "optB88-vdW": [-0.3, 0.95, 3.9, 5.6, 6.8], "RPBE": [-0.27, 0.96, 3.7, 5.5, 6.7], "bonds_at_the_saddle": "C–C 1.90 Å", "log10_prefactor": 13.9}, {"step": "CHC* → C2* + H*", "times": "1/3", "rev-vdW-DF2": [0.48, 1.31, 0.7, 2.9, 4.5], "r²SCAN+rVV10": [0.42, 1.31, 0.7, 2.9, 4.5], "optB88-vdW": [0.52, 1.35, 0.3, 2.6, 4.2], "RPBE": [0.55, 1.37, 0.0, 2.4, 4.0], "bonds_at_the_saddle": "C–H 1.60 Å", "log10_prefactor": 14.4}, {"step": "C2* → 2 C*", "times": "1/3", "rev-vdW-DF2": [-0.74, 1.15, 1.1, 3.2, 4.6], "r²SCAN+rVV10": [-0.87, 1.17, 0.9, 3.0, 4.5], "optB88-vdW": [-0.73, 1.16, 1.0, 3.1, 4.6], "RPBE": [-0.68, 1.16, 1.0, 3.1, 4.6], "bonds_at_the_saddle": "C–C 2.03 Å", "log10_prefactor": 13.3}, {"step": "F* + H* → HF*", "times": "2", "rev-vdW-DF2": [0.79, 1.14, 1.8, 3.9, 5.3], "r²SCAN+rVV10": [0.95, 1.31, 0.1, 2.4, 4.1], "optB88-vdW": [0.78, 1.16, 1.6, 3.7, 5.2], "RPBE": [0.57, 1.05, 2.9, 4.7, 6.1], "bonds_at_the_saddle": "F–H 1.29 Å", "log10_prefactor": 13.9}, {"step": "HF* → HF(g)", "times": "2", "rev-vdW-DF2": [0.22, 0.22, 11.9, 12.2, 12.3], "r²SCAN+rVV10": [0.33, 0.33, 10.7, 11.2, 11.5], "optB88-vdW": [0.23, 0.23, 11.7, 12.0, 12.2], "RPBE": [-0.04, 0.0, 13.0, 13.1, 13.1], "log10_prefactor": 14.1}]}]}, "competing_reactions": {"fastest_steps_of_each_reactant_and_ligand": {"RuOF4*": [{"step": "RuOF4* → RuF4* + O*", "rev-vdW-DF2": [-0.75, 0.06, 12.2, 12.3, 12.3], "r²SCAN+rVV10": [-0.9, 0.02, 12.5, 12.6, 12.6], "optB88-vdW": [-0.83, 0.05, 12.3, 12.4, 12.4], "RPBE": [-0.64, 0.04, 12.3, 12.4, 12.5], "bonds_at_the_saddle": "Ru–O 2.46 Å", "log10_prefactor": 12.8}, {"step": "RuOF4* → RuOF3* + F*", "values": "as above"}, {"step": "RuOF4* → RuOF4(g)", "rev-vdW-DF2": [4.61, 4.61, -31.1, -22.7, -16.8], "r²SCAN+rVV10": [5.4, 5.4, -39.6, -29.7, -22.7], "optB88-vdW": [4.69, 4.69, -32.0, -23.4, -17.4], "RPBE": [2.98, 2.98, -13.8, -8.4, -4.6], "log10_prefactor": 17.8}], "chd*": [{"step": "chd* → cyclo[CH2CHCHCHCHCH]* + H*", "values": "as above"}, {"step": "chd* → chd(g)", "rev-vdW-DF2": [2.48, 2.48, -8.4, -3.8, -0.6], "r²SCAN+rVV10": [2.89, 2.89, -12.8, -7.4, -3.7], "optB88-vdW": [2.29, 2.29, -6.4, -2.1, 0.8], "RPBE": [0.72, 0.72, 10.3, 11.7, 12.6], "log10_prefactor": 18.0}]}, "the_precursor_alone": {"about": "One dose and purge of the precursor on the clean face at 400 °C, in rev-vdW-DF2's simulation.", "gases_given_off_less_taken_up_per_nm2": {"RuOF4(g)": -13, "RuF4(g)": 11, "RuOF3(g)": 1.0, "O2(g)": 0.063}, "left_on_each_nm2": {"F*": 4.1}, "doubt": "For its gases to leave at 400 °C, the model's crowding has to weaken their binding: RuF4's by at least 1.4 eV and RuOF3's by at least 1.8 eV. On a real face they may stay, or react in another way.", "one_of_its_routes": "RuOF4(g) → RuF4(g) + O*", "steps": [{"step": "RuOF4(g) → RuOF4*", "values": "as above"}, {"step": "RuOF4* → RuF4* + O*", "values": "as above"}, {"step": "RuF4* → RuF4(g)", "rev-vdW-DF2": [4.07, 4.07, -24.4, -17.0, -11.8], "r²SCAN+rVV10": [4.28, 4.28, -26.6, -18.8, -13.4], "optB88-vdW": [4.19, 4.19, -25.6, -18.0, -12.7], "RPBE": [2.42, 2.42, -6.8, -2.5, 0.6], "log10_prefactor": 18.8}]}, "by_thermodynamics": {"about": "Each reactant's most favourable overall reaction by itself or with the film, whatever its rate, among the calculated solids and this network's gases, by rev-vdW-DF2's free energy at 300 °C.", "RuOF4": {"reaction": "1/2 Ru(s) + RuOF4(g) → 1/2 RuO2(s) + RuF4(g)", "electronic energy, and free energy at 200, 300 and 400 °C with each gas at 1 bar, in eV": {"rev-vdW-DF2": [0.01, -0.09, -0.11, -0.13], "r²SCAN+rVV10": [-0.68, -0.78, -0.8, -0.82], "optB88-vdW": [-0.16, -0.26, -0.28, -0.3], "RPBE": [0.09, -0.01, -0.03, -0.05]}, "agreement": "The functionals agree on the sign at 300 °C, where they differ by up to 0.77 eV, or 252% of its mean size."}, "chd": {"reaction": "chd(g) → 4 C(s) + 2 CH4(g)", "electronic energy, and free energy at 200, 300 and 400 °C with each gas at 1 bar, in eV": {"rev-vdW-DF2": [-2.61, -3.19, -3.29, -3.38], "r²SCAN+rVV10": [-2.76, -3.33, -3.44, -3.53], "optB88-vdW": [-2.65, -3.22, -3.32, -3.42], "RPBE": [-2.14, -2.71, -2.81, -2.91]}, "agreement": "The functionals agree on the sign at 300 °C, where they differ by up to 0.63 eV, or 20% of its mean size."}}, "decomposition_in_the_gas": {"method": "Single points in Gaussian bases in our DFT code, on PBE0-D3(BJ) structures, for the single steps that a search with the learned potential OrbMol-v2 found likeliest. Saddles have transition-state theory's rates, and bonds that break without one a ceiling, from rejoining at every collision. The rates are for 10 Pa of the vapour in 100 Pa of N2, and are forward ones alone, so less is lost where the products rejoin. Surfaces, chains and routes of several steps aren't counted, and can be far faster. Against 5 measured rates of silanes' and aluminium alkyls' eliminations at high pressure, the rates were off by a mean factor of 18.1 in ωB97M-V, 19.8 in PBE0-D3(BJ) and 86.0 in r²SCAN-D4. As free-energy barriers, in ωB97M-V, 8 differences between them of over 0.2 eV (0.68 on average) were 29% off, and 100% had the right sign. So ωB97M-V missed our pass mark (tenfold, with differences under 50% off and 85% right in sign). No transition metal's rate was checked, nor the slowing at low pressure. These rates aren't in the simulation.", "RuOF4": {"fastest_at_400_°C": "RuOF4 → RuOF3 + F", "log10 of a ceiling on the calculated channels' forward rate per second at 200, 300 and 400 °C": {"ωB97M-V": [-12.8, -8.1, -4.8], "PBE0-D3(BJ)": [-13.3, -8.5, -5.2], "r²SCAN-D4": [-17.9, -12.1, -8.2], "ωB97M(2)": [-15.1, -9.9, -6.4], "CCSD(T)": [-14.0, -9.0, -5.7]}}, "chd": {"fastest_at_400_°C": "chd → cyclo[CH2CHCHCHCHCH] + H", "doubts": ["A molecule with a ring or a multiple bond often falls apart fastest by a shift of hydrogen, a retro-ene step or its ring's opening, which the total lacks."], "log10 of a ceiling on the calculated channels' forward rate per second at 200, 300 and 400 °C": {"ωB97M-V": [-17.9, -11.9, -7.6], "PBE0-D3(BJ)": [-15.8, -10.2, -6.2], "r²SCAN-D4": [-14.8, -9.3, -5.4], "ωB97M(2)": [-18.4, -12.3, -7.9], "CCSD(T)": [-18.5, -12.3, -8.0]}}}}, "simulated_growth": {"about": "Simulated every 25 °C. Growth is the metal's atoms a nm² in the last cycle, and counts from 0.15. It's unlimited, as in chemical vapour deposition, if it's over 30 or if a dose of the precursor by itself still deposits over a quarter as much after 200 to 1,900 s of it, on the shared steps, which lack any traps or routes that this cycle's add. That deposit may then still be changing, by tenfold or more. What one reactant deposits otherwise is named at about that share, and etching is a net loss of the metal. Such rates assume an endless supply of gas. Self-limited growth needn't be saturated, since the cycle may clear the residues that stop a reactant by itself. A window is where growth is self-limited, the metal's share of the deposit is within 9 at.% of the film's, the precursor doesn't go on depositing with its residues, and no foreign solid is named. One is named only if it's favoured at the end of every dose (in unlimited growth, of the precursor's), among the elements and the incomplete set of compounds, nearly all binary, that were calculated. The face also has to hold over one atom a nm² of each of its foreign elements, even if only in whole ligands, so a solid may be favoured within a window too. Of several, the one that gains most for each of its atoms is named, though another may be more stable. Where the cycles swing, and no solid passes that test in all of them, one that passes it in over half of them is named. All four functionals put every checked deposition from a halide, a carbonyl or RuO4 too far uphill, by about half of its enthalpy's mean size, so a lack of growth, or etching, may be false even where they agree.", "doubt": "RuF4 (which is assumed to be as volatile as RhF4) leaves as fast as its vapour pressure in the model allows at 100 °C in rev-vdW-DF2; 150 to 175 °C in r²SCAN+rVV10. That rate is an upper bound, and the pressure can be several powers of ten off, so any etching, onset or end of growth there is unsure. Up to 400 °C the film is etched as RuOF3 (which is assumed to be as volatile as MoOF3) in only some functionals (350 to 400 °C in RPBE), so that may be their error.", "rev-vdW-DF2": {"°C": [100, 150, 200, 250, 300, 350, 400], "Ru in a cycle": [0, 0, 0, 0, 0, 0, 0], "Ru from the precursor alone": [0, 0, 0, 0, 0, 0, 0]}, "r²SCAN+rVV10": {"outcomes": {"50 to 75 °C": "no growth of Ru", "100 to 150 °C": "no growth of Ru, with solid RuO2 favoured", "175 to 200 °C": "no growth of Ru, with solid C favoured", "225 to 575 °C": "no growth of Ru, with solid RuO2 favoured", "600 to 625 °C": "etching", "650 °C": "the equations couldn't be integrated"}, "°C": [100, 150, 200, 250, 300, 350, 400], "Ru in a cycle": [0, 0, 0, 0, 0, 0, 0], "Ru from the precursor alone": [0, 0, 0, 0, 0, 0, 0]}, "optB88-vdW": {"outcomes": {"50 °C": "no growth of Ru", "75 to 425 °C": "no growth of Ru, with solid RuO2 favoured", "450 to 550 °C": "no growth of Ru", "575 to 625 °C": "etching", "650 °C": "self-limited growth"}, "°C": [100, 150, 200, 250, 300, 350, 400], "Ru in a cycle": [0, 0, 0, 0, 0, 0, 0], "Ru from the precursor alone": [0, 0, 0, 0, 0, 0, 0]}, "RPBE": {"outcomes": {"50 to 325 °C": "no growth of Ru, with solid RuO2 favoured", "350 to 650 °C": "etching"}, "°C": [100, 150, 200, 250, 300, 350, 400], "Ru in a cycle": [0, 0, 0, 0, 0, -1.2, -1.6], "Ru from the precursor alone": [0, 0, 0, 0, 0, -0.017, -1.6], "at_325_°C_where_the_cycles_give_no_growth": {"left_on_each_nm2": {"F*": 7.7, "O*": 5.6}}}, "rev-vdW-DF2, if every adsorbate crowds every other": {"50 to 425 °C": "no growth of Ru, with solid RuO2 favoured", "450 to 575 °C": "no growth of Ru", "600 to 625 °C": "etching", "650 °C": "the equations couldn't be integrated"}, "rev-vdW-DF2, if a metal atom can join or leave the film with one halogen, as at a kink": {"50 to 400 °C": "no growth of Ru, with solid RuO2 favoured", "425 °C": "etching, with solid RuO2 favoured", "450 to 500 °C": "etching, with solid C favoured", "525 to 600 °C": "etching", "625 to 650 °C": "the equations couldn't be integrated"}}, "one_simulated_cycle": {"about": "Cycle 21 of rev-vdW-DF2's simulation at 600 °C, on each nm². Only the largest amounts are given.", "doses": [{"dose": "RuOF4", "gases_given_off_less_taken_up": {"RuOF4(g)": -60, "RuF4(g)": 31, "RuOF3(g)": 29, "CF2O(g)": 9.8, "CO(g)": 7.4, "O2(g)": 5.9, "HF(g)": 4.2}, "left_after_its_purge": {"F*": 7.7, "O*": 2.3}}, {"dose": "chd", "gases_given_off_less_taken_up": {"H2(g)": 12000, "chd(g)": -12000, "C6H6(g)": 12000, "HF(g)": 7.7, "C2H2(g)": 2.1, "CO(g)": 1.7, "H2O(g)": 0.6}, "left_after_its_purge": {"CCHCC*": 4.2, "CCHC*": 0.065}}]}, "simulated_window_up_to_400_°C": {"rev-vdW-DF2": "none", "r²SCAN+rVV10": "none", "optB88-vdW": "none", "RPBE": "none", "agreement": "No functional has one.", "rev-vdW-DF2, if every adsorbate crowds every other": "none", "rev-vdW-DF2, if the steps whose tops weren't found have no barrier": "none", "rev-vdW-DF2, if a metal atom can join or leave the film with one halogen, as at a kink": "none", "solids_within_a_cycle": "At 600 °C rev-vdW-DF2 favours solid RuO2 after RuOF4, by 0.23 eV an atom; and C after chd, by 0.94 eV an atom. The model keeps such atoms on top, for another dose to remove, so a real film may be less pure, or that solid."}}